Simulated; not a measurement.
{"formula": "Hf2TiC2", "space_group": "Pmmn", "property": "plasma frequency and Fermi velocity", "method": {"name": "r²SCAN", "program": "The DFT code and BoltzTraP2 26.3.1", "known_error": "In our tests on 28 metals, its plasma frequencies missed the measured ones by 13% in the median and were mostly too high, most of all in the magnets Fe and FeSn, at 1.7 and 2.6 times the measured."}, "notes": ["BoltzTraP2 interpolated the bands from 2320 irreducible k-points. The sums over the Fermi surface are at 300 K, without spin–orbit coupling. The plasma frequency is Drude's, unscreened. All electrons are taken to have one mean free path λ, which isn't calculated. Correlations that make electrons heavier are left out.", "These are the figures of the magnetic order that is given, and can change much with that order."], "caution": "The crystal's structure or ground state is in some doubt; see the notes after the results.", "structure": {"origin_choice": 2, "cell": {"a": 3.222, "b": 4.605, "c": 9.459}, "sites": [["Hf", "2a", 0.25, 0.25, 0.0855], ["Hf", "2a", 0.25, 0.25, 0.75], ["Ti", "2a", 0.25, 0.25, 0.4131], ["C", "2b", 0.25, 0.75, 0.0887], ["C", "2b", 0.25, 0.75, 0.7295]], "relaxed_in": "r²SCAN", "starting_structure": "a calculated one from the Alexandria database"}, "values": {"plasma_frequency_eV": 2.2, "rms_fermi_velocity_1e5_m_per_s": 2.65, "resistivity_times_mean_free_path_1e-16_ohm_m2": 31.4, "lowest_plasma_frequency_eV": 0.88, "highest_plasma_frequency_eV": 2.94, "resistivity_times_mean_free_path_along_best_axis_1e-16_ohm_m2": 19.2, "resistivity_times_mean_free_path_along_worst_axis_1e-16_ohm_m2": 145}, "ground_state": {"method": "r²SCAN", "program": "dft", "energy_above_hull_meV_per_atom": 93, "magnetic_order": "antiferromagnetic", "kind_of_order_is_decided_in_this_method": false}, "notes_on_the_results": {"notes": ["The plasma frequency is 2.94 eV along a, 2.27 along b and 0.88 along c, with a root mean square of 2.20. On their own k-mesh, these sums have 0.37 states per eV and atom at the Fermi level.", "The resistivity times λ is 19.2 × 10⁻¹⁶ Ω m² along a, 27.4 along b and 145 along c, with a harmonic mean of 31.4.", "The remaining notes are on the crystal's structure and ground state.", "The magnetic order is undecided, since the lowest states are too close to rank with confidence. DFT often gives a metal weak moments that the real one lacks, so this one's may not be real."]}, "run_times": {"this_property": ["r²SCAN single point with band energies, 13 runs (20 atoms, 320 k-points, spin-polarised): from 38 s (bands at 68 k-points) to 3.3 min (bands at 320 k-points) on 16 vCPUs (AMD EPYC), summing to 22 min.", "BoltzTraP2, band interpolation and Boltzmann transport, 5 runs (20 atoms, 16 bands): from 4 s (68 irreducible k-points) to 43 s (2,320 irreducible k-points) on 4 vCPUs (AMD EPYC), summing to 66 s.", "Together these used 6.1 vCPU-hours."]}}